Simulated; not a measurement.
{"formula": "Ca6RhPd", "space_group": "C2/m", "property": "Bader charges", "method": {"name": "r²SCAN+rVV10, with Bader's analysis of the density", "program": "our DFT code", "known_error": "In our tests on over 100 crystals, our DFT code's and VASP's mean charges of an element differed by 0.01 e in the median, and by about 0.3 e at most, in perchlorates, where our DFT code's match a calculation with all the electrons."}, "notes": ["A Bader charge is not an oxidation state: in a salt it's usually smaller, and in an alloy it also counts how the atoms share the space.", "Our own script averages the atoms' charges, and gives any maximum of the density on a bond between two like atoms of a non-metal or metalloid to those atoms."], "caution": "Some of these results are doubtful; see the notes after them.", "values": {"mean_charges_e": null}, "structure": {"cell": {"a": 6.948, "b": 11.719, "c": 6.946, "beta": 107.53}, "sites": [["Ca", "4i", 0.2479, 0, 0.7553], ["Ca", "8j", 0.2424, 0.1629, 0.2447], ["Rh", "2a", 0, 0, 0], ["Pd", "2d", 0, 0.5, 0.5]], "relaxed_in": "r²SCAN+rVV10", "starting_structure": "a calculated one from the Alexandria database"}, "ground_state": {"method": "r²SCAN+rVV10", "program": "our DFT code", "energy_above_hull_meV_per_atom": 68, "magnetic_order": "ferromagnetic", "kind_of_order_is_decided_in_this_method": false}, "notes_on_the_results": {"notes": ["A run for this analysis departs from the ground state's: a moment differs by 0.17 μB. So one of the two isn't converged, or they are in different states. For that reason its figures, which follow, don't count as the crystal's values.", "Bader charges, in e, as each element's mean: Ca +1.07, Rh −3.49 and Pd −2.91.", "The atoms' regions have mean volumes, in Å³, of: Ca 22.9, Rh 69.1 and Pd 63.0.", "The remaining notes are on the crystal's structure and ground state.", "The magnetic order is undecided, since no order with opposed spins was tried. DFT often gives a metal weak moments that the real one lacks, so this one's may not be real."]}, "run_times": {"this_property": ["Our DFT code, r²SCAN+rVV10 single point with Bader charges, 2 runs (8 atoms, 336 k-points, spin-polarised): 2.0 to 2.1 min each on 16 vCPUs (AMD EPYC)."]}}